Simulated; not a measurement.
{"formula": "HfZrNiCu", "space_group": "Amm2", "property": "orbital make-up of the electronic states", "method": {"name": "r²SCAN, with Löwdin's projections of the states", "program": "our DFT code", "known_error": "In our tests on 61 crystals, our DFT code and VASP agreed within 0.05 eV on a centre and 1 point on a share nine times in ten, but another choice of orbitals often changes a share by 10 to 60% of itself, and typically moves a centre by 0.1 eV, or by 0.3 for an early metal's d and 0.7 for a metal's p."}, "notes": ["Our DFT code projects the states on free atoms' orbitals, made orthogonal by Löwdin's method, and our own script averages over energy, so counts and shares are approximate.", "A shell's centre is the mean energy of the middle 80% of its filled states, over all its element's atoms, and its marks are the means around their 10% and 90% points. Its count includes its share of the bonds, so a formally empty shell has one too.", "Energies are from the Fermi level, and states are counted down to −12 eV, or −17 for Hf 5d and Zr 4d. A shell may have gaps between its marks, so its centre is a mean and needn't be a level. Weight in a distant band can pull a mark far out, and the centre too.", "Densities of states are of both spins, and are converged to about 5%, except beside narrow peaks and in dips. Those at the Fermi level are averaged over about 0.1 eV, so beside a steep edge they take in its tail.", "The rest of the states lies in shells that aren't named, such as most elements' outer s, or in no orbital, as between the atoms. Most metals' empty p shells aren't projected on, so their neighbours' counts and shares take in part of that weight.", "These states are calculated without spin–orbit coupling, which would split Hf 5d."], "caution": "The crystal's structure or ground state is in some doubt; see the notes after the results.", "values": {"filled_shells": {"Hf 5d": {"electrons_per_atom": 3.1, "centre_eV": -2.27, "lower_mark_eV": -4.6, "upper_mark_eV": -0.4}, "Zr 4d": {"electrons_per_atom": 3.2, "centre_eV": -2.13, "lower_mark_eV": -4.6, "upper_mark_eV": -0.3}, "Ni 3d": {"electrons_per_atom": 8.8, "centre_eV": -2.4, "lower_mark_eV": -3.5, "upper_mark_eV": -1.5}, "Cu 3d": {"electrons_per_atom": 9.6, "centre_eV": -3.92, "lower_mark_eV": -4.5, "upper_mark_eV": -2.8}}, "states_at_the_fermi_level_per_eV_per_atom": 0.73, "mean_states_per_eV_per_atom_in_ranges_from_the_fermi_level": {"−1.5 to 0 eV": 0.76, "−0.3 to 0 eV": 0.76, "0 to 0.3 eV": 0.91, "0 to 1.5 eV": 0.89}, "shares_at_the_fermi_level_percent": {"Zr 4d": 38, "Hf 5d": 27, "Ni 3d": 13, "Cu 3d": 4, "the rest": 18}, "states_at_the_fermi_level_per_eV_per_atom_of_its_element": {"Hf 5d": 0.79, "Zr 4d": 1.11, "Ni 3d": 0.37, "Cu 3d": 0.13}}, "structure": {"cell": {"a": 4.091, "b": 3.259, "c": 10.044}, "sites": [["Hf", "2a", 0, 0, 0], ["Zr", "2b", 0.5, 0, 0.2854], ["Ni", "2b", 0.5, 0, 0.5608], ["Cu", "2a", 0, 0, 0.7176]], "relaxed_in": "r²SCAN", "starting_structure": "a calculated one from the Alexandria database"}, "ground_state": {"method": "r²SCAN", "program": "our DFT code", "energy_above_hull_meV_per_atom": 45, "magnetic_order": "ferromagnetic", "kind_of_order_is_decided_in_this_method": false}, "notes_on_the_results": {"notes": ["Within 1.5 eV of the Fermi level the density of states, per eV and atom and averaged over about 0.1 eV, is highest (1.11) at +0.30 eV. Within 1.5 eV of the Fermi level it is lowest (0.62) at the upper end of that range.", "The remaining notes are on the crystal's structure and ground state.", "The magnetic order is undecided, since a rougher run with opposed spins, which are slight within the atomic spheres, ended near or below parallel spins and wasn't followed up. DFT often gives a metal weak moments that the real one lacks, so this one's may not be real."]}, "run_times": {"this_property": ["Our DFT code, r²SCAN single point with density of states (4 atoms, 1,089 k-points, 7,056-point k-mesh for the density of states, spin-polarised): 80 s on 16 vCPUs (AMD EPYC)."]}}